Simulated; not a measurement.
{"formula": "NiPdF6", "space_group": "R-3", "property": "barrier to an ion's migration", "of": {"ion": "F", "charge": -1, "mechanism": "vacancy", "path": "the easiest"}, "method": {"name": "r²SCAN+U (U = 2.4 eV on Ni) in a supercell, on paths from nudged elastic bands in the learned potential PET-OMat", "program": "The DFT code, with UPET 0.3.1 and ASE 3.30 for the paths", "known_error": "For halide vacancies in seven simple salts in our tests, plain r²SCAN missed measured barriers by about 0.15 eV on average, and made the fluorides' too low; the highest of those barriers is about 1.0 eV; none of those tests was on a magnet."}, "notes": ["The barrier is the least energy, above the lowest form of one isolated vacancy, at which the hops that were found join into an endless path. The energy to make the vacancy, its binding to other defects, and zero-point motion are left out.", "The supercell has 64 atoms and repeats every 9.8 Å, with the crystal's lattice held. The vacancy is made by removing F⁻, against a uniform background charge, so no polaron goes with it.", "The potential's own figures come from structures that the learned potential PET-OMat relaxed and DFT didn't. The potential was trained on PBE, and has no notion of charge.", "The search follows a limited number of forms and hops, and can miss a lower path.", "Fixed settings of the search for hops, unless a run says otherwise: BFGS relaxes the defect's forms to 0.015 eV/Å or for 150 steps, whichever comes first. Each hop is first relaxed halfway along, in up to 5 of the roomiest ways past the atoms in between. Only hops that may bear on a barrier, and a few more, get a band, by one of those ways. Another way gets one only if its middle lies below that band's top, so a lower way can be missed. A band starts with 5 to 9 images between its ends, and has springs of 1 eV/Å² and the improved tangent. FIRE moves it to 0.3 eV/Å or for 25 steps, and then, with its top image climbing and looser limits for the others, to 0.04 eV/Å or for 80 steps. A band that passes a resting place is split there. A top image that hasn't settled is then moved on its own, by BFGS. A hop is given up if its ends relax to other places, if over 0.12 eV/Å is left on its top image, or if an atom jumps over 2.2 Å between images. In a larger cell BFGS relaxes each form and saddle to 0.01 eV/Å or for 110 steps, with a saddle kept from moving along its unstable mode, or along its band if none is found. It counts as lost there if its fastest atom's distance to one of its 4 nearest neighbours changes by over 0.3 Å. Any band still running 120 minutes into the search is stopped, and so is any relaxation at 180 minutes.", "Fixed settings of the denser bands in PET-OMat: up to 12 hops that still have no saddle, and may decide the easiest path or the barrier that was asked for, get such bands from two starts, and keep the lower. Those have 7 to 35 images between their ends, whatever number the run has set, and springs of 5 eV/Å². FIRE moves them whole for up to 250 steps, and only then do their top images climb, by BFGS. They are given up 220 minutes into the search, and in this potential the search's other two limits on time are 180 minutes longer than usual.", "Fixed settings of DFT's correction of a hop: it takes up to 10 quasi-Newton steps, which start from the potential's force constants and move no atom over 0.2 Å. They end once the next is predicted to change the energy by under 0.02 eV, or 0.06 after the last that is allowed, and that change is added. A saddle whose first forces reach 0.15 eV/Å (rms) is also tested by a step off it, if any step is left.", "The remaining notes are on the crystal's structure and ground state.", "In our tests on five chlorides and bromides, the gap in r²SCAN with a U was up to 1.5 eV too narrow. We have tested no fluoride, whose gap may be several eV too narrow.", "r²SCAN+U can choose the wrong magnetic order, or give one to a crystal that really has none."], "caution": "Some of these results are doubtful; see the notes after them.", "values": {"barrier_eV": 1.06, "path_crosses_the_crystal": "in the ab plane", "hops_calculated_in_DFT": [{"between": "two F sites", "length_Å": 2.71, "direction": "along ⟨1 −1 0⟩", "saddle_above_the_lowest_form_eV": 0.83}, {"between": "two F sites", "length_Å": 2.73, "direction": "along ⟨201⟩", "saddle_above_the_lowest_form_eV": 0.97}, {"between": "two F sites", "length_Å": 2.81, "direction": "along ⟨1 −1 0⟩", "saddle_above_the_lowest_form_eV": 1.06}, {"between": "two F sites", "length_Å": 2.85, "saddle_above_the_lowest_form_eV": 1.07}, {"between": "two F sites", "length_Å": 2.82, "saddle_above_the_lowest_form_eV": 1.42}], "neighbours_of_the_moving_ion": {"at_the_limiting_saddle": "1 Ni at 1.93 Å and 2 Pd at 2.29 to 2.61 Å", "nearest_other_atom_there": "F at 2.43 Å", "nearest_Ni_there_had_they_not_moved": "1.71 Å", "nearest_Ni_when_it_is_on_its_lattice_site": "1 at 1.99 Å"}, "by_the_learned_potential_alone": {"barrier_without_size_correction_eV": 1.08, "energies_along_the_limiting_hop_without_size_correction_eV": [0.0, 0.25, 1.08, 0.81, 0.46, 0.17, 0.01], "limiting_hop_bows_by_Å": 0.3}}, "structure": {"cell": {"a": 4.897, "c": 13.543}, "sites": [["Ni", "3a", 0, 0, 0], ["Pd", "3b", 0, 0, 0.5], ["F", "18f", -0.0077, 0.3449, 0.751]], "relaxed_in": "r²SCAN+U (U = 2.4 eV on Ni)", "starting_structure": "a calculated one from the Materials Cloud three-dimensional crystals database, as copied in the data set Massive Atomic Diversity"}, "ground_state": {"method": "r²SCAN+U", "program": "dft", "energy_above_hull_meV_per_atom": 0, "magnetic_order": "ferromagnetic"}, "notes_on_the_results": {"notes": ["The barrier isn't corrected for the strain between the defect and its periodic copies, which is often worth 0.1 eV. The potential's correction, from a cell of 256 atoms (14.5 Å), wasn't applied, since its energies shift there against each other by up to 0.10 eV, which for an anion's vacancy may come from a change of its charge in the potential, and not from strain. With the larger cell's energies, the potential's own barrier would go from 1.08 to 1.00 eV. No elastic band was run there, and its forms and saddles were only relaxed again, so one of them may have turned into another.", "The supercell's net moment is 16.0 μB with the vacancy at rest, and 16.0 at the saddle. Each was started from one pattern of spins, and other states of the spins or orbitals, which weren't searched, could shift the barrier.", "On the potential's vacancy and saddle, r²SCAN+U found forces of 0.26 eV/Å (rms). Relaxing them in r²SCAN+U moved atoms by up to 0.09 Å. That took 1 step for the vacancy and 2 steps for the saddle.", "Of 11 candidate hops, the potential has a finished band for 9. With no correction for the cell's size, it has the limiting hop's top at 1.08 eV. The lowest hops that this calculation left to the potential are one of 2.80 Å along ⟨2 0 −1⟩, with its top at 1.37 eV; one of 2.96 Å along ⟨1 −1 0⟩, at 1.49 eV; one of 4.01 Å, at 2.92 eV. Those with no finished band include one of 3.85 Å, whose roughly relaxed middle lies at 3.45 eV.", "Joining hops into one network in all three directions takes 1.37 eV with a size correction, by a calculation that rests partly on structures which only the potential relaxed.", "To the potential this lattice is squeezed, with a mean pressure of 3.1 GPa, which can shift its own values. PET-OMat learned the oxides and fluorides of Ni with a Hubbard U. PET-OMat takes no spins as input, and learned mostly from parallel ones.", "In the supercell the potential has 1.08 eV for the saddle that limits its own easiest path, and on the same structures, with no atom moved, a second potential, MACE-MPA-0, has 0.99 eV."]}, "run_times": {"this_property": ["The learned potential PET-OMat, relaxations and nudged elastic bands for a vacancy's hops, then single points of the smaller cell in MACE-MPA-0 (63 atoms, at least 9 paths, minima and saddles relaxed again with 255 atoms): 11 min on 16 vCPUs (Intel Xeon).", "The learned potential PET-OMat, finite-difference Hessian to precondition DFT's steps, 6 runs (63 atoms): 36 to 42 s each on 4 vCPUs (AMD EPYC), summing to 3.9 min.", "r²SCAN+U single point, 3 runs (63 atoms, 1 k-point, spin-polarised, charged cell): 57 to 59 s each on 4 vCPUs (AMD EPYC), summing to 2.9 min.", "r²SCAN+U single point, 20 runs (63 atoms, 1 k-point, spin-polarised, charged cell): 31 to 53 s each on 4 vCPUs (AMD EPYC), summing to 14 min.", "Together these used 4.3 vCPU-hours."]}}